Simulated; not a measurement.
{"material": "amorphous SiO₂/largely crystalline HfO₂ with an oxide layer of 75% Al and 25% Ga", "family": "dipole layers between amorphous silica and largely crystalline hafnia", "design": {"dopant": "Ga", "codopant": "Al", "share": 75}, "added_cations_1e14_per_cm2": {"Al": 5.44, "Ga": 1.81}, "method": "Learned potentials made this structure. NEP89 quenched the two films, and PET-MAD relaxed them, and then, with every mass set to 25 u, melted the middle of the stack at 5000 K, held it at 3200 K for 4.5 ps, cooled it to 1400 K in 9 ps and then to 100 K, and relaxed it. r²SCAN at 500 eV (PAW, Γ point, dipole correction) then relaxed it for up to 12 steps, towards 0.12 eV/Å. Atoms tagged 0 stayed where the potentials put them, and those tagged 2 moved as one body. The undoped stacks' and crystalline oxides' values were calculated beforehand in the DFT code, with the same PAW files. A threshold shift is the vacuum step of a blank, which is the same stack with a layer of HfO₂, less this stack's.", "check_against_measurements": "This method missed its check: for six elements, differences between mean shifts were 0.32 V off, where 0.25 was allowed and predicting no change gives 0.44. That supports a large change's direction, and not its size. The other quantities are unchecked. Measured with Al alone, in other stacks: +40 mV for each 10¹⁴/cm² (Suarez-Segovia et al., IEEE Electron Device Letters), and +0.12 V for 0.56 nm of its oxide (Zheng et al., IEEE Transactions on Electron Devices, 2022). No measured shift was compared for Ga.", "limits": "There is no silicon channel, gate metal or fixed charge, and the layer was put at the interface by hand. The potentials have no explicit long-range electrostatics. PET-MAD's energies favour large dipoles more than r²SCAN's do, so it probably exaggerates differences between layers. The slab's free faces can set its gap. The melt's height is fixed by an assumed volume for each oxide, which the added thickness mostly repeats.", "note": "This is one small glass. Its step scatters from glass to glass by 0.6 to 1.2 V, depending on the layer, so only the mean of many is a prediction. A state's shares are as the DFT code divides it among the atoms, and another division would give other shares.", "zero_of_the_shifts": "The blank only adds HfO₂ to HfO₂, which should shift nothing, yet its vacuum step lies 0.26 ± 0.05 V from that of the stack with no layer, for an unknown cause. So the zero of these shifts is unsure by about that much, and those from the blank were mostly more negative than the measured ones.", "threshold_shift_of_all_cells_V": {"mean": 0.193, "standard_error": 0.076, "cells": 128, "mean_from_the_stack_with_no_layer": 0.458}, "r2SCAN": {"vacuum_step_hafnia_less_silica_eV": -1.238, "slab_gap_eV": 4.181, "highest_filled_state_shares": {"O": 0.94, "Si": 0.0, "Hf": 0.06, "Ga": 0.0, "Al": 0.0}, "lowest_empty_state_shares": {"O": 0.43, "Si": 0.0, "Hf": 0.56, "Ga": 0.0, "Al": 0.01}, "threshold_shift_V": 0.442, "largest_force_left_eV_per_angstrom": 0.105, "dopants": {"Al": {"effective_coordination_number": 4.07, "oxygen_bond_angstrom": 1.796, "share_of_its_oxygens_on_Si": 0.47, "share_of_its_oxygens_on_Hf": 0.42}, "Ga": {"effective_coordination_number": 3.72, "oxygen_bond_angstrom": 1.833, "share_of_its_oxygens_on_Si": 0.25, "share_of_its_oxygens_on_Hf": 0.5}}, "Si_O_Si_bridges": 43, "oxygens_on_one_Si": 10, "O_O_bonds": 0}, "structure_from_the_learned_potentials": {"cell_angstrom": [10.5, 10.5, 28.0], "elements": "O Si O O Si O O O Si O O O Si Si O O Si O O Si Si Si O O O O O O O Si Si O O Si O Si Si O Si O O O O O O O Si O O Si O Si O Si O Si O O O Si O O O Si O O Si Si O O O O O O Hf O O Hf O Hf O Hf O O Hf O O O O O O Hf O O Hf Hf O O Hf O Hf O O O O O O Hf Hf Hf O Hf O Hf Hf O Hf O O O O Hf O O O Hf Hf O O Hf O O O Hf O O Hf O O O Hf O O O Ga O Al O O O O O Al O Ga O O Al Al Al O Al O O", "tags": "11101001111001111000000001101101110011010000100011111010011010010000101122212222121121212211212111112211211111222112112211221221122212111222122111111111111111111111", "positions_angstrom": [[0.55, 8.653, 12.182], [1.068, 4.154, 15.459], [5.956, 6.121, 8.958], [5.727, 4.44, 7.16], [6.072, 8.224, 10.908], [9.86, 3.636, 5.76], [4.069, 10.345, 7.498], [7.46, 7.732, 10.194], [0.587, 1.684, 11.651], [6.684, 3.658, 9.327], [5.989, 7.669, 12.476], [3.89, 1.062, 5.156], [5.192, 7.603, 5.944], [6.014, 0.877, 10.756], [0.91, 5.102, 10.039], [3.211, 5.831, 9.008], [1.645, 6.251, 9.154], [2.062, 2.992, 5.509], [9.553, 6.292, 5.918], [6.739, 4.906, 8.317], [4.602, 10.347, 5.953], [10.162, 10.208, 6.386], [0.714, 2.523, 7.696], [4.682, 3.587, 5.072], [3.867, 2.398, 7.414], [10.107, 0.608, 12.32], [2.17, 1.548, 12.233], [0.279, 1.008, 5.588], [8.947, 2.3, 9.11], [8.456, 8.615, 9.245], [3.622, 2.554, 5.795], [1.65, 7.625, 10.038], [4.694, 1.168, 11.691], [9.687, 9.552, 11.934], [6.201, 0.14, 6.121], [4.479, 6.776, 8.788], [2.006, 8.376, 11.456], [0.645, 1.355, 10.084], [4.22, 1.172, 8.44], [3.141, 1.318, 9.634], [7.399, 4.626, 5.184], [4.439, 8.884, 5.246], [8.222, 4.952, 7.631], [5.248, 6.187, 5.149], [5.646, 1.119, 9.186], [1.017, 6.368, 7.625], [5.783, 4.693, 5.567], [9.318, 7.638, 8.254], [0.099, 5.616, 12.562], [1.065, 4.69, 11.605], [2.736, 9.781, 11.12], [3.217, 0.796, 11.159], [4.963, 9.346, 14.25], [8.778, 4.847, 6.084], [6.29, 9.822, 10.997], [7.301, 9.563, 6.623], [8.658, 9.953, 5.845], [0.325, 3.246, 11.871], [2.972, 7.62, 12.471], [10.303, 7.266, 7.009], [7.267, 1.836, 11.095], [10.142, 0.188, 7.94], [4.367, 7.405, 7.314], [7.905, 3.009, 10.141], [7.586, 9.566, 8.226], [0.325, 8.695, 6.355], [10.347, 1.604, 8.707], [0.586, 2.57, 6.08], [8.541, 4.286, 10.873], [6.732, 8.081, 6.221], [9.337, 9.46, 10.33], [4.725, 7.873, 10.024], [8.727, 9.364, 20.914], [5.228, 6.642, 21.113], [1.728, 8.116, 22.499], [8.621, 2.822, 17.068], [3.47, 1.72, 22.923], [10.474, 0.279, 21.393], [5.221, 4.112, 20.916], [10.474, 5.528, 21.4], [10.174, 5.031, 15.239], [5.23, 8.115, 22.503], [3.401, 2.592, 18.913], [0.123, 10.31, 19.279], [6.976, 0.278, 21.4], [3.445, 5.222, 19.317], [6.973, 1.717, 22.928], [7.312, 7.908, 15.386], [10.478, 9.411, 22.866], [1.726, 6.641, 21.111], [6.503, 5.22, 15.833], [8.569, 3.944, 18.807], [1.724, 1.392, 21.107], [0.019, 5.36, 19.206], [8.722, 2.864, 22.504], [1.62, 3.552, 18.967], [4.417, 6.144, 14.295], [0.257, 7.706, 15.15], [8.819, 9.439, 18.761], [6.737, 2.727, 18.776], [1.722, 2.863, 22.5], [6.981, 9.411, 22.876], [2.165, 10.404, 14.402], [6.878, 5.217, 19.234], [3.477, 6.971, 22.923], [3.064, 8.053, 15.243], [3.506, 9.582, 19.051], [6.978, 6.804, 16.92], [1.598, 9.027, 18.66], [4.905, 3.922, 18.856], [10.474, 1.716, 22.924], [3.475, 5.528, 21.398], [8.726, 6.642, 21.112], [3.966, 9.986, 15.768], [7.098, 1.304, 17.397], [8.724, 1.394, 21.111], [3.565, 6.334, 16.377], [1.174, 2.723, 14.797], [3.48, 9.414, 22.874], [10.479, 6.969, 22.927], [4.991, 7.455, 17.324], [0.136, 6.24, 17.435], [5.233, 9.362, 20.918], [5.226, 1.39, 21.114], [7.258, 8.075, 18.531], [8.728, 8.115, 22.501], [6.975, 5.527, 21.401], [6.425, 2.473, 15.806], [1.22, 4.308, 17.08], [3.475, 0.278, 21.397], [6.965, 4.16, 22.877], [1.732, 9.363, 20.913], [10.196, 8.005, 18.221], [5.222, 2.866, 22.502], [6.947, 0.038, 19.267], [10.347, 2.802, 19.143], [5.454, 9.133, 18.76], [8.716, 4.114, 20.919], [6.979, 6.968, 22.928], [1.722, 4.112, 20.917], [7.971, 3.978, 15.575], [10.467, 4.16, 22.873], [3.47, 4.163, 22.874], [5.484, 10.366, 17.134], [8.73, 4.792, 12.548], [8.293, 3.543, 13.727], [7.457, 7.891, 13.634], [3.675, 1.468, 15.671], [8.519, 9.062, 12.891], [4.282, 4.376, 16.848], [8.575, 0.046, 17.198], [2.19, 5.231, 14.947], [3.369, 4.894, 13.608], [1.884, 9.685, 16.835], [4.699, 3.032, 15.594], [8.676, 5.521, 17.256], [2.573, 4.766, 12.084], [4.29, 7.817, 13.627], [10.173, 6.48, 14.078], [2.516, 1.695, 14.273], [8.466, 6.4, 13.514], [1.478, 8.968, 15.233], [3.812, 3.232, 13.982], [2.047, 7.006, 17.561]]}, "structure_after_r2SCAN": {"cell_angstrom": [10.5, 10.5, 28.0], "elements": "O Si O O Si O O O Si O O O Si Si O O Si O O Si Si Si O O O O O O O Si Si O O Si O Si Si O Si O O O O O O O Si O O Si O Si O Si O Si O O O Si O O O Si O O Si Si O O O O O O Hf O O Hf O Hf O Hf O O Hf O O O O O O Hf O O Hf Hf O O Hf O Hf O O O O O O Hf Hf Hf O Hf O Hf Hf O Hf O O O O Hf O O O Hf Hf O O Hf O O O Hf O O Hf O O O Hf O O O Ga O Al O O O O O Al O Ga O O Al Al Al O Al O O", "tags": "11101001111001111000000001101101110011010000100011111010011010010000101122212222121121212211212111112211211111222112112211221221122212111222122111111111111111111111", "positions_angstrom": [[0.527, 8.626, 12.178], [1.061, 3.979, 15.223], [5.946, 6.105, 8.968], [5.727, 4.44, 7.16], [6.084, 8.199, 10.879], [9.86, 3.636, 5.76], [4.069, 10.345, 7.498], [7.46, 7.698, 10.159], [0.539, 1.618, 11.634], [6.639, 3.619, 9.281], [5.984, 7.587, 12.413], [3.89, 1.062, 5.156], [5.192, 7.603, 5.944], [6.003, 0.832, 10.756], [0.893, 4.991, 9.914], [3.213, 5.832, 9.013], [1.635, 6.2, 9.128], [2.062, 2.992, 5.509], [9.553, 6.292, 5.918], [6.739, 4.906, 8.317], [4.602, 10.347, 5.953], [10.162, 10.208, 6.386], [0.714, 2.523, 7.696], [4.682, 3.587, 5.072], [3.867, 2.398, 7.414], [10.05, 0.564, 12.318], [2.132, 1.453, 12.169], [0.279, 1.008, 5.588], [8.919, 2.249, 9.077], [8.453, 8.607, 9.237], [3.622, 2.554, 5.795], [1.552, 7.549, 10.029], [4.651, 1.048, 11.665], [9.646, 9.5, 11.944], [6.201, 0.14, 6.121], [4.479, 6.776, 8.788], [1.953, 8.326, 11.409], [0.625, 1.292, 10.073], [4.22, 1.172, 8.44], [3.118, 1.319, 9.606], [7.399, 4.626, 5.184], [4.439, 8.884, 5.246], [8.222, 4.952, 7.631], [5.248, 6.187, 5.149], [5.636, 1.09, 9.19], [1.017, 6.368, 7.625], [5.783, 4.693, 5.567], [9.318, 7.638, 8.254], [0.115, 5.561, 12.409], [1.062, 4.603, 11.478], [2.669, 9.717, 10.996], [3.178, 0.716, 11.094], [4.913, 9.207, 14.17], [8.778, 4.847, 6.084], [6.342, 9.792, 10.992], [7.301, 9.563, 6.623], [8.658, 9.953, 5.845], [0.3, 3.186, 11.805], [2.946, 7.555, 12.38], [10.303, 7.266, 7.009], [7.228, 1.832, 11.079], [10.142, 0.188, 7.94], [4.367, 7.405, 7.314], [7.866, 2.969, 10.08], [7.586, 9.566, 8.226], [0.325, 8.695, 6.355], [10.347, 1.604, 8.707], [0.586, 2.57, 6.08], [8.534, 4.279, 10.72], [6.732, 8.081, 6.221], [9.317, 9.437, 10.339], [4.73, 7.896, 9.993], [8.646, 8.983, 20.64], [5.147, 6.26, 20.839], [1.648, 7.735, 22.225], [8.606, 2.44, 16.804], [3.389, 1.339, 22.649], [10.394, -0.102, 21.119], [5.14, 3.731, 20.642], [10.394, 5.147, 21.126], [10.167, 4.857, 15.044], [5.149, 7.734, 22.229], [3.379, 2.247, 18.599], [0.021, 10.001, 19.024], [6.895, -0.104, 21.126], [3.343, 4.843, 19.04], [6.893, 1.336, 22.654], [7.238, 7.579, 15.326], [10.397, 9.03, 22.592], [1.645, 6.26, 20.837], [6.486, 4.856, 15.563], [8.566, 3.552, 18.53], [1.644, 1.011, 20.833], [-0.051, 5.04, 18.965], [8.641, 2.483, 22.23], [1.635, 3.235, 18.685], [4.409, 5.994, 14.142], [0.218, 7.545, 14.996], [8.736, 9.117, 18.485], [6.691, 2.386, 18.49], [1.641, 2.482, 22.226], [6.9, 9.03, 22.602], [2.14, 10.24, 14.223], [6.761, 4.891, 18.904], [3.396, 6.59, 22.649], [3.013, 7.865, 15.109], [3.44, 9.271, 18.783], [6.888, 6.379, 16.797], [1.516, 8.733, 18.405], [4.886, 3.594, 18.581], [10.393, 1.336, 22.65], [3.395, 5.147, 21.124], [8.646, 6.261, 20.838], [3.855, 9.84, 15.647], [7.047, 0.958, 17.104], [8.644, 1.013, 20.836], [3.464, 6.108, 16.207], [1.148, 2.544, 14.581], [3.399, 9.033, 22.6], [10.398, 6.588, 22.653], [4.924, 7.108, 17.176], [0.056, 5.951, 17.23], [5.152, 8.981, 20.644], [5.145, 1.009, 20.84], [7.194, 7.732, 18.323], [8.648, 7.734, 22.226], [6.894, 5.146, 21.127], [6.417, 2.146, 15.509], [1.264, 4.11, 16.836], [3.394, -0.103, 21.123], [6.884, 3.779, 22.603], [1.651, 8.982, 20.639], [10.107, 7.696, 17.988], [5.141, 2.484, 22.228], [6.9, -0.292, 19.005], [10.335, 2.499, 18.82], [5.398, 8.801, 18.513], [8.635, 3.733, 20.645], [6.899, 6.586, 22.654], [1.641, 3.731, 20.643], [7.96, 3.641, 15.337], [10.387, 3.778, 22.599], [3.39, 3.782, 22.6], [5.413, 10.093, 16.94], [8.729, 4.717, 12.401], [8.335, 3.365, 13.475], [7.43, 7.756, 13.592], [3.666, 1.326, 15.479], [8.495, 8.972, 12.906], [4.262, 4.155, 16.611], [8.484, -0.328, 16.884], [2.164, 5.062, 14.701], [3.394, 4.749, 13.412], [1.796, 9.511, 16.63], [4.746, 2.866, 15.333], [8.632, 5.13, 17.033], [2.586, 4.657, 11.897], [4.258, 7.685, 13.544], [10.148, 6.341, 13.928], [2.51, 1.53, 14.099], [8.454, 6.292, 13.36], [1.431, 8.798, 15.024], [3.818, 3.083, 13.763], [1.959, 6.791, 17.396]]}, "run_times": ["melt and quench of 2 cells with the learned potential PET-MAD, 64 runs (164 atoms): 2,020 to 6,448 s each on 4 vCPUs (AMD EPYC, Intel Xeon).", "r²SCAN relaxation, 128 runs (164 atoms): 102 to 666 s each on 16 vCPUs (AMD EPYC, Intel Xeon).", "HSE06 single point, 4 runs (164 atoms): 408 to 1,128 s each on 16 vCPUs (AMD EPYC, Intel Xeon)."]}